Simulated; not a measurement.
{"formula": "Sr2Ir3InGa4", "space_group": "P-4m2", "property": "relaxed structure and formation energy", "method": {"name": "r²SCAN", "program": "our DFT code", "known_error": "On alloys and other crystals with few anions or none in our tests, it missed measured formation enthalpies by 0.05 eV per atom and volumes by 1.5% on average. Its competing phases and elements may have used any of our builds. Put on one zero, their energies agreed within 0.13 meV per atom in nine of ten, but about one magnetic run in fifty ended in another state."}, "notes": ["A learned potential took the relaxation's first steps, and DFT finished it. No distortion of lower symmetry was looked for, except any that an order of spins or orbitals brings, so the crystal may be unstable against one.", "The values with spin–orbit coupling rest on a further run, with no atom moved. All the others leave it out. In our tests on six compounds, our DFT code and VASP differed by 0.01 eV per atom on average in the coupling's effect on the formation energy.", "The hull is built from a list of measured and predicted phases of these elements, in the same method. Most of those were relaxed by a learned potential and then loosely by DFT, which in a few left the potential's cell as it was.", "In our tests the cohesive energies of 22 transition metals missed by 0.4 eV per atom on average, and a compound carries its elements' errors in proportion.", "The states at the Fermi level are averaged over about 0.1 eV.", "A label such as Ir1 counts that element's sites, in the structure's order.", "The formation energy is relative to fcc Sr (ferromagnetic in r²SCAN, unlike the real metal; the moments lower that metal by about 8 meV per Sr atom), fcc Ir, tetragonal In and α-Ga.", "Our list of phases has no other structure of this formula, so none was compared."], "structure": {"cell": {"a": 4.273, "c": 10.942}, "sites": [["Sr", "2g", 0, 0.5, 0.2612], ["Ir", "1a", 0, 0, 0], ["Ir", "2g", 0, 0.5, 0.6232], ["In", "1b", 0.5, 0.5, 0], ["Ga", "1c", 0.5, 0.5, 0.5], ["Ga", "1d", 0, 0, 0.5], ["Ga", "2g", 0, 0.5, 0.8534]], "relaxed_in": "r²SCAN", "before_relaxation": {"source": "a calculated one from the Alexandria database", "space_group": "P-4m2", "cell": {"a": 4.289, "c": 11.15}, "sites": [["Sr", "2g", 0, 0.5, 0.2623], ["Ir", "1a", 0, 0, 0], ["Ir", "2g", 0, 0.5, 0.6245], ["In", "1b", 0.5, 0.5, 0], ["Ga", "1c", 0.5, 0.5, 0.5], ["Ga", "1d", 0, 0, 0.5], ["Ga", "2g", 0, 0.5, 0.8519]]}}, "values": {"formation_energy_eV_per_atom": -0.533, "energy_above_hull_meV_per_atom": 114, "cohesive_energy_eV_per_atom": 4.41, "band_gap_eV": 0.0, "states_at_fermi_level_per_eV_per_atom": 0.46, "unenhanced_sommerfeld_coefficient_mJ_per_K2_per_mol_of_atoms": 1.07, "density_g_per_cm3": 9.52, "volume_Å3_per_atom": 19.98, "magnetic_order": "none", "formation_energy_with_spin_orbit_eV_per_atom": -0.519, "band_gap_with_spin_orbit_eV": 0.0, "states_at_fermi_level_with_spin_orbit_per_eV_per_atom": 0.45, "dimensions_of_bonding": 3, "is_polar": false, "nearest_neighbours_Å": {"Ir–Ga": 2.52, "In–Ga": 2.67, "Sr–Ga": 3.27}, "neighbours": {"Sr": "8 Ga (4 at 3.27 and 4 at 3.38 Å), 6 Ir (4 at 3.28 and 2 at 3.57 Å) and 2 In at 3.57 Å", "Ir1": "4 Ga at 2.67 Å, 4 In at 3.02 Å and 4 Sr at 3.57 Å [distorted cuboctahedron]", "Ir2": "5 Ga (1 at 2.52 and 4 at 2.53 Å) and 4 Sr at 3.28 Å", "In": "4 Ga at 2.67 Å, 4 Ir at 3.02 Å and 4 Sr at 3.57 Å [distorted cuboctahedron]", "Ga1 and Ga2": "4 Ir at 2.53 Å, 4 Ga at 3.02 Å and 4 Sr at 3.38 Å [distorted cuboctahedron]", "Ga3": "3 Ir (1 at 2.52 and 2 at 2.67 Å), 2 In at 2.67 Å and 4 Sr at 3.27 Å"}, "lowest_mixture_of_other_formulas": [{"formula": "SrIr2Ga3", "space_group": "Cmcm", "share_of_atoms": 0.6, "formation_energy_eV_per_atom": -0.643, "structure_is_from": "OQMD"}, {"formula": "SrIr2Ga2", "space_group": "Fddd", "share_of_atoms": 0.25, "formation_energy_eV_per_atom": -0.674, "structure_is_by_analogy": true}, {"formula": "SrIn2", "space_group": "P6_3/mmc", "share_of_atoms": 0.15, "formation_energy_eV_per_atom": -0.621, "structure_is_from": "the Materials Project"}], "energy_above_that_mixture_meV_per_atom": 114}, "notes_on_the_results": {"notes": ["No lower state came from starting with parallel or opposed spins."]}, "run_times": {"relaxation_and_ground_state": ["The learned potential PET-MAD, first guess at the structure, which DFT may not use (10 atoms): 20 s on 4 vCPUs (AMD EPYC).", "Our DFT code, r²SCAN single point, 9 runs (10 atoms): from 16 s (196 k-points, light settings) to 41 s (192 k-points, spin-polarised, light settings) on 4 vCPUs (Intel Xeon), summing to 4.2 min.", "Our DFT code, r²SCAN single point, 3 runs (20 atoms, spin-polarised, light settings): from 17 s (128 k-points) to 45 s (98 k-points) on 16 vCPUs, summing to 93 s.", "Our DFT code, r²SCAN relaxation (10 atoms, 196 k-points, 5 steps): 7 s on 16 vCPUs (AMD EPYC).", "Our DFT code, r²SCAN single point with band energies (10 atoms, 256 k-points, bands at 121 k-points): 24 s on 16 vCPUs (Intel Xeon).", "Our DFT code, r²SCAN single point with density of states (10 atoms, 147 k-points, 1,176-point k-mesh for the density of states): 22 s on 16 vCPUs (Intel Xeon).", "Our DFT code, r²SCAN+SOC single point with density of states (10 atoms, 147 k-points, 1,176-point k-mesh for the density of states): 86 s on 16 vCPUs (Intel Xeon).", "Together these used 80 vCPU-minutes."]}}